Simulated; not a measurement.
{"property": "core-level binding energies and their shifts (XPS)", "surface": "hydroxylated monoclinic ZrO₂(-111), with 4.5 bridging OH per nm²", "species": "Hf(MeCp)2Me(OMe) (methoxo(methyl)bis(methylcyclopentadienyl)hafnium), adsorbed whole. Its O is bonded to 1 Zr of the surface; its Hf is bonded to 1 O of the surface.", "structure_from": "r²SCAN+rVV10 in our DFT code relaxed it, after a search with a learned potential. It's the lowest structure found in which the adsorbate stays whole, and its reactions, which may lead lower, weren't searched for. In that functional it lies at -1.63 eV from the clean slab and the free adsorbate.", "series": ["Core levels after adsorption of compounds of Hf on hydroxylated monoclinic ZrO₂(-111), with 4.5 bridging OH per nm², changing the ligands", "Core levels after adsorption of Hf(MeCp)2Me(OMe) on hydroxylated crystalline oxides, changing the oxide"], "slab": "The slab was cut from the bulk crystal, with 3 trilayers, of which the lowest is held. Water was split on it, at places that were sought with the learned potential PET-MAD and ranked in r²SCAN+rVV10. Its back has the same ending, which is held too. Here its cell has 32 H, 79 O, 36 Zr, Hf and 14 C in all, on 1.33 nm², which makes 0.75 of the added species per nm². Every OH bridges two Zr, whereas half of those on the like face of HfO₂ are terminal, so the two differ in their sites as well as their cation.", "definition": "A binding energy is the energy that takes one electron out of that atom's core shell, with the other electrons relaxed and the nuclei held, as in the main line of an X-ray photoelectron spectrum (XPS). It counts from the clean face's vacuum level, with the substrate's own lines held where they are on the clean face, as spectra are aligned in practice. A measured spectrum counts from the sample's Fermi level, and so lies several eV lower, so it's the distances between the lines here, the substrate's included, that compare with one. A shift is this line less the other, so that a positive one is a higher binding energy. Its initial-state part is the change in the depth of the shell's Kohn–Sham level without a hole, and its final-state part is the rest, which is negative where the hole is better screened. Satellites, multiplets and vibrations are left out.", "method": "Plane-wave PAW DFT in VASP 6.6.1, in r²SCAN, HSE06 and PBEsol, all on that one structure, with a cutoff of 450 eV, real-space projectors, Gaussian smearing of 0.05 eV, the Γ point, and the Coulomb kernel cut off across the vacuum. The PAW files are H, O, Zr_sv, Hf_sv_GW and C. Each energy is the difference of two self-consistent total energies, with and without the hole (ΔSCF). The hole is spherical and has no spin, and the rest of the core is frozen. The runs have no spin. The electron leaves the slab. Our own classical correction turns the thin slab, with a hole in every cell, into a thick solid with one hole. It treats the hole as a charge in a layered dielectric (after Komsa and Pasquarello, Phys. Rev. Lett. 110, 095505, 2013), whose permittivity is the slab's own answer to a field in r²SCAN. With a hole the bands' fillings are held, with few or no empty bands, so VASP's warnings of too few bands and of their order are expected. The energy is minimised until a step gains under 3 meV, or for at most 16 steps (twice, if those still gain over 30), in PBEsol from the ground state's orbitals, and then in each other functional from the last one's. That aims at the state which grows out of the ground state, though where the hole pulls an empty level down, electrons can drift into it. Charges are Bader's, from critic2, and count the hole's own. They're only a rough guide to a shift, since a hole makes its atom's basin swell, and the border between two atoms of one element moves easily. So a species' gain of Bader electrons overstates what the hole draws from the slab, most of all where its atom is bonded to the surface. A bond here is a distance within about 0.4 Å of the sum of two covalent radii.", "scale": "The calculation gives only differences, so each functional is made to match one measured line of each element, which no shift depends on: Hf 4f7/2 at 14.2 eV from the Fermi level in hafnium (as given by the X-Ray Data Booklet), with HSE06 made to match r²SCAN on HfCl4 gas instead; O 1s at 539.9 eV in H2O gas (as given by Ozaki et al., 2016); C 1s at 290.84 eV in CH4 gas (as given by Wang and Chong, 2025); Zr 3d5/2 at 178.8 eV from the Fermi level in zirconium (as given by the X-Ray Data Booklet), with HSE06 made to match r²SCAN on ZrCl4 gas instead. ", "known_errors": "Our lab check was on OH, water and small molecules on oxides, half of them on TiO₂. r²SCAN missed 14 measured shifts between two lines of one element in one sample by 0.30 eV on average, or 11% of their mean size (HSE06 by 0.31 eV and PBEsol by 0.29 eV), and by 1.1 at most, and had the right sign in 14 of the 14 of 0.2 eV or more. It missed 4 distances between lines of unlike elements by 0.34 eV on average, or 0.16% (HSE06 by 0.26 eV and PBEsol by 0.53 eV), and by 0.5 at most. That met our own marks. It had no case like this one, with such a species on this sort of substrate, so these values' errors may be larger. A transition metal's own line in a compound is less sure: r²SCAN missed 6 measured shifts of Ti, Cr, Fe and Co between gases by 0.45 eV on average, or 18% (HSE06 by 0.30 eV). The scale of Hf and Zr is set in a metallic crystal, and carries over to other materials less well. On such scales r²SCAN's binding energies of gases were off from measurements by -0.1 to +0.1 eV for Sn, -1.2 to -0.3 eV for Ti, -1.1 to -0.3 eV for Cr, +0.3 to +0.4 eV for Fe and +0.2 to +0.9 eV for Co (at most 0.3%), and no other element was tested. A distance between such a line and another element's has that error too, and shifts between like compounds should be surer. On the molecules by which we chose the PAW files, r²SCAN's shifts differed on average from those of all-electron PySCF, whose whole core relaxes, by 0.04 eV for Hf (2%; 3 molecules; 0.25 eV in the final-state part alone), 0.03 eV for O (2%; 8 molecules; 0.05 eV in the final-state part alone), 0.05 eV for C (1%; 10 molecules; 0.03 eV in the final-state part alone) and 0.05 eV for Zr (2%; 4 molecules; 0.05 eV in the final-state part alone). In tests on a few insulators and semiconductors, a line moved by 0.03 eV on average and 0.16 at most with the holes twice as far apart, at the same coverage (21 holes, in PBEsol); by 0.03 eV on average and 0.10 at most with a thicker slab (9 holes, in PBEsol); by 0.01 eV on average and 0.08 at most with a finer k-mesh (15 holes, in PBEsol); by 0.03 eV on average and 0.13 at most with a cutoff of 600 eV and exact projectors (9 holes, in r²SCAN). Between our thin slabs of one compound, the distance of the substrate's own lines from each other varies by up to about 0.4 eV (0.7 in SrTiO₃). No shift of a surface species from a free molecule was checked against measurements, and such a one also has the error of the face's vacuum level. The lines are for this coverage, and include the field of the species in the other cells. In three PBEsol tests outside metals, a quarter of the coverage moved a line by 0.14 to 0.37 eV, or 14 to 27% of the species' change to the vacuum level. A line also depends on its structure: bonds 0.02 Å shorter moved one molecule's Hf 4f by 0.22 eV.", "substrate": {"about": "Its own lines are of a hole on one atom near the clean slab's middle, which is only 5 Å under its outermost atoms, moved by their initial-state shifts to the mean of that element's atoms there.", "binding_energy_eV": {"Zr 3d5/2": {"r²SCAN": 186.1, "HSE06": 186.12, "PBEsol": 185.78}, "O 1s": {"r²SCAN": 534.66, "HSE06": 534.63, "PBEsol": 534.83}}, "standard_deviation_of_those_atoms'_levels_in_r²SCAN_eV": {"Zr": 0.05, "O": 0.22}, "electronic_permittivity_in_the_slab's_middle_in_r²SCAN": 4.9, "change_of_the_vacuum_level_from_the_clean_face's_in_r²SCAN_eV": -0.43}, "lines": [{"line": "Hf 4f7/2", "atom": "Hf1", "which_is": "Hf in Hf(MeCp)2Me(OMe), bonded to O and 11 C, and to O of the surface", "atoms_like_it_with_itself": 1, "bond_lengths_ang": {"O": [2.22], "C": "2.30 to 2.69", "surface O": [2.26]}, "height_over_the_clean_face's_outermost_heavy_atom_ang": 2.1, "binding_energy_eV": {"r²SCAN": 20.81, "HSE06": 20.7, "PBEsol": 20.54}, "shifts": [{"from": "free Hf(MeCp)2Me(OMe)'s Hf bonded to O and 11 C", "eV": {"r²SCAN": -0.02, "HSE06": 0.02, "PBEsol": -0.07}, "initial-state_part_in_r²SCAN_eV": 1.05, "final-state_part_in_r²SCAN_eV": -1.07}], "in_r²SCAN": {"bader_charge_without_and_with_the_hole_e": [2.27, 2.15], "species'_gain_of_bader_electrons_with_the_hole": 0.18, "correction_for_the_hole's_images_already_included_eV": 2.87}}, {"line": "O 1s", "atom": "O2", "which_is": "O in Hf(MeCp)2Me(OMe), bonded to C and Hf, and to Zr of the surface", "atoms_like_it_with_itself": 1, "bond_lengths_ang": {"C": [1.42], "Hf": [2.22], "surface Zr": [2.24]}, "height_over_the_clean_face's_outermost_heavy_atom_ang": 1.1, "binding_energy_eV": {"r²SCAN": 535.78, "HSE06": 535.75, "PBEsol": 535.9}, "shifts": [{"from": "the substrate's own line", "eV": {"r²SCAN": 1.12, "HSE06": 1.12, "PBEsol": 1.08}, "initial-state_part_in_r²SCAN_eV": 0.36, "final-state_part_in_r²SCAN_eV": 0.76}, {"from": "free Hf(MeCp)2Me(OMe)'s O bonded to C and Hf", "eV": {"r²SCAN": -0.66, "HSE06": -0.59, "PBEsol": -0.71}, "initial-state_part_in_r²SCAN_eV": 0.41, "final-state_part_in_r²SCAN_eV": -1.07}], "in_r²SCAN": {"bader_charge_without_and_with_the_hole_e": [-1.24, -0.74], "species'_gain_of_bader_electrons_with_the_hole": 0.17, "correction_for_the_hole's_images_already_included_eV": 2.72}}, {"line": "C 1s", "atom": "C3", "which_is": "C in Hf(MeCp)2Me(OMe), bonded to 3 H and Hf", "atoms_like_it_with_itself": 1, "bond_lengths_ang": {"H": [1.09, 1.09, 1.1], "Hf": [2.3]}, "height_over_the_clean_face's_outermost_heavy_atom_ang": 1.5, "binding_energy_eV": {"r²SCAN": 287.64, "HSE06": 287.68, "PBEsol": 287.74}, "shifts": [{"from": "free Hf(MeCp)2Me(OMe)'s C bonded to 3 H and Hf", "eV": {"r²SCAN": -0.54, "HSE06": -0.54, "PBEsol": -0.57}, "initial-state_part_in_r²SCAN_eV": 0.66, "final-state_part_in_r²SCAN_eV": -1.2}], "in_r²SCAN": {"bader_charge_without_and_with_the_hole_e": [-0.37, -1.19], "species'_gain_of_bader_electrons_with_the_hole": 0.13, "correction_for_the_hole's_images_already_included_eV": 2.76}}, {"line": "C 1s", "atom": "C4", "which_is": "C in Hf(MeCp)2Me(OMe), bonded to 3 H and O", "atoms_like_it_with_itself": 1, "bond_lengths_ang": {"H": [1.09, 1.1, 1.1], "O": [1.42]}, "height_over_the_clean_face's_outermost_heavy_atom_ang": 1.7, "binding_energy_eV": {"r²SCAN": 290.73, "HSE06": 290.76, "PBEsol": 290.65}, "shifts": [{"from": "free Hf(MeCp)2Me(OMe)'s C bonded to 3 H and O", "eV": {"r²SCAN": -1.0, "HSE06": -0.95, "PBEsol": -1.06}, "initial-state_part_in_r²SCAN_eV": 0.22, "final-state_part_in_r²SCAN_eV": -1.22}], "in_r²SCAN": {"bader_charge_without_and_with_the_hole_e": [0.49, -0.58], "species'_gain_of_bader_electrons_with_the_hole": 0.13, "correction_for_the_hole's_images_already_included_eV": 2.76}}, {"line": "C 1s", "atom": "C5", "which_is": "C in Hf(MeCp)2Me(OMe), bonded to H, 2 C and Hf", "atoms_like_it_with_itself": 8, "bond_lengths_ang": {"H": [1.08], "C": [1.41, 1.41], "Hf": [2.55]}, "height_over_the_clean_face's_outermost_heavy_atom_ang": 2.2, "binding_energy_eV": {"r²SCAN": 289.13, "HSE06": 289.21, "PBEsol": 289.2}, "shifts": [{"from": "free Hf(MeCp)2Me(OMe)'s C bonded to H, 2 C and Hf (the mean of 8 such atoms, at 289.80 eV in r²SCAN, which lie from 289.61 to 289.94)", "eV": {"r²SCAN": -0.67, "HSE06": -0.67, "PBEsol": -0.7}, "initial-state_part_in_r²SCAN_eV": 0.3, "final-state_part_in_r²SCAN_eV": -0.97}], "in_r²SCAN": {"bader_charge_without_and_with_the_hole_e": [-0.21, -1.28], "species'_gain_of_bader_electrons_with_the_hole": 0.12, "range_of_the_like_atoms'_initial-state_shifts_from_this_one_eV": [-0.27, 0.16], "correction_for_the_hole's_images_already_included_eV": 2.87}}, {"line": "C 1s", "atom": "C6", "which_is": "C in Hf(MeCp)2Me(OMe), bonded to 3 C and Hf", "atoms_like_it_with_itself": 2, "bond_lengths_ang": {"C": [1.4, 1.42, 1.49], "Hf": [2.69]}, "height_over_the_clean_face's_outermost_heavy_atom_ang": 2.8, "binding_energy_eV": {"r²SCAN": 289.36, "HSE06": 289.43, "PBEsol": 289.46}, "shifts": [{"from": "free Hf(MeCp)2Me(OMe)'s C bonded to 3 C and Hf", "eV": {"r²SCAN": -0.64, "HSE06": -0.66, "PBEsol": -0.66}, "initial-state_part_in_r²SCAN_eV": 0.34, "final-state_part_in_r²SCAN_eV": -0.98}], "in_r²SCAN": {"bader_charge_without_and_with_the_hole_e": [-0.06, -1.25], "species'_gain_of_bader_electrons_with_the_hole": 0.12, "range_of_the_like_atoms'_initial-state_shifts_from_this_one_eV": [0.0, 0.14], "correction_for_the_hole's_images_already_included_eV": 2.89}}, {"line": "C 1s", "atom": "C7", "which_is": "C in Hf(MeCp)2Me(OMe), bonded to 3 H and C", "atoms_like_it_with_itself": 2, "bond_lengths_ang": {"H": [1.09, 1.09, 1.1], "C": [1.49]}, "height_over_the_clean_face's_outermost_heavy_atom_ang": 1.8, "binding_energy_eV": {"r²SCAN": 289.78, "HSE06": 289.81, "PBEsol": 289.73}, "shifts": [{"from": "free Hf(MeCp)2Me(OMe)'s C bonded to 3 H and C", "eV": {"r²SCAN": -0.72, "HSE06": -0.7, "PBEsol": -0.77}, "initial-state_part_in_r²SCAN_eV": 0.42, "final-state_part_in_r²SCAN_eV": -1.14}], "in_r²SCAN": {"bader_charge_without_and_with_the_hole_e": [0.06, -1.14], "species'_gain_of_bader_electrons_with_the_hole": 0.08, "range_of_the_like_atoms'_initial-state_shifts_from_this_one_eV": [0.0, 0.13], "correction_for_the_hole's_images_already_included_eV": 2.8}}, {"line": "Zr 3d5/2", "atom": "Zr8", "which_is": "surface Zr bonded to 6 O, and to O of the species", "atoms_like_it_with_itself": 1, "bond_lengths_ang": {"O": [2.12, 2.18, 2.2, 2.2, 2.21, 2.22], "species O": [2.24]}, "height_over_the_clean_face's_outermost_heavy_atom_ang": -1.2, "binding_energy_eV": {"r²SCAN": 186.44, "HSE06": 186.49, "PBEsol": 186.1}, "shifts": [{"from": "the substrate's own line", "eV": {"r²SCAN": 0.34, "HSE06": 0.37, "PBEsol": 0.31}, "initial-state_part_in_r²SCAN_eV": 0.34, "final-state_part_in_r²SCAN_eV": 0.0}], "in_r²SCAN": {"bader_charge_without_and_with_the_hole_e": [2.71, 2.74], "correction_for_the_hole's_images_already_included_eV": 2.49}}, {"line": "O 1s", "atom": "O9", "which_is": "surface O bonded to H and Zr, and to Hf of the species", "atoms_like_it_with_itself": 1, "bond_lengths_ang": {"H": [0.96], "Zr": [2.15], "species Hf": [2.26]}, "height_over_the_clean_face's_outermost_heavy_atom_ang": 0.2, "binding_energy_eV": {"r²SCAN": 535.83, "HSE06": 535.79, "PBEsol": 535.86}, "shifts": [{"from": "the substrate's own line", "eV": {"r²SCAN": 1.16, "HSE06": 1.15, "PBEsol": 1.03}, "initial-state_part_in_r²SCAN_eV": 0.37, "final-state_part_in_r²SCAN_eV": 0.79}], "in_r²SCAN": {"bader_charge_without_and_with_the_hole_e": [-1.32, -0.9], "correction_for_the_hole's_images_already_included_eV": 2.64}}], "agreement_of_the_functionals": {"shifts_whose_sign_they_agree_on": 9, "shifts_whose_sign_they_disagree_on": 0, "other_shifts_within_0.1_eV_of_zero_in_one_or_more": 1, "their_mean_span": "0.07 eV, or 10% of the shifts' mean size"}, "clean_face's_top_atoms'_binding_energies_in_r²SCAN_eV": ["O bonded to H and 2 Zr, 0.0 Å deep: 535.68", "O bonded to H and 2 Zr, 0.3 Å deep: 536.22", "Zr bonded to 7 O, 1.2 Å deep: 186.55", "O bonded to 3 Zr, 1.2 Å deep: 534.07", "Zr bonded to 6 O, 1.7 Å deep: 185.88", "O bonded to 4 Zr, 2.6 Å deep: 534.58", "Zr bonded to 7 O, 2.0 Å deep: 186.24", "O bonded to 3 Zr, 1.8 Å deep: 534.34", "O bonded to 3 Zr, 2.8 Å deep: 534.17"], "structure": {"about": "In Å, with z along the outward normal. The atoms with lines are numbered, and the rest of the species and the slab's nearest atoms follow.", "cell_ang": [[11.97, 0.0, 0.0], [-4.981, 11.115, 0.0], [0.0, 0.0, 26.0]], "atoms": ["Hf1 0.00 0.00 0.00", "O2 1.34 1.42 -1.05", "C3 -1.52 -1.60 -0.64", "C4 1.80 2.61 -0.43", "C5 1.08 -2.31 0.07", "C6 2.51 -0.63 0.71", "C7 -3.45 1.48 -0.27", "Zr8 1.57 1.31 -3.27", "O9 -0.99 0.72 -1.90", "C 1.68 -0.94 1.79", "C 3.71 0.26 0.77", "C 2.12 -1.47 -0.37", "C 0.78 -1.96 1.41", "H 1.74 -0.47 2.77", "H 3.66 1.10 0.08", "H 4.62 -0.30 0.53", "H 3.83 0.68 1.76", "H 2.56 -1.44 -1.36", "H 0.59 -3.08 -0.51", "H 0.02 -2.41 2.02", "C -1.17 2.16 0.78", "C -2.27 1.29 0.63", "C -2.08 0.22 1.54", "C -0.91 0.46 2.28", "C -0.32 1.65 1.80", "H -1.01 3.06 0.20", "H -4.33 1.72 0.32", "H -3.67 0.56 -0.83", "H -3.30 2.30 -0.97", "H -2.75 -0.62 1.65", "H -0.55 -0.16 3.09", "H 0.57 2.12 2.19", "H -2.48 -1.16 -0.89", "H -1.08 -2.03 -1.55", "H -1.67 -2.43 0.06", "H 1.06 3.41 -0.53", "H 2.73 2.95 -0.91", "H 2.01 2.45 0.63", "H -1.59 1.45 -1.73", "H -2.63 -2.90 -1.79", "H 3.81 0.67 -1.70", "O 2.63 0.53 -4.93", "Zr -1.39 -0.20 -3.81", "O 0.51 3.21 -3.05", "O -0.14 1.36 -4.66", "O 3.04 2.95 -3.32", "O 0.68 -0.71 -3.14", "O 3.40 0.32 -2.49", "H -7.23 -2.08 -1.72", "O -2.41 4.02 -2.37", "O -3.13 -3.45 -2.42", "O 3.11 -2.08 -3.88", "O -3.33 -0.79 -3.38", "O -2.55 1.63 -3.88", "O -0.15 -4.19 -3.03", "H -1.90 4.70 -1.91", "O -1.00 -2.19 -4.45", "O -4.94 2.97 -3.34", "Zr 1.13 -2.67 -3.74", "O -6.78 -2.83 -2.12", "Zr -4.54 1.00 -3.79", "O -5.80 -0.49 -3.02"]}, "run_times": ["the ground state of a slab in VASP, in PBEsol and then r²SCAN and then HSE06, with its answer to a field (162 atoms): 4,801 s on 16 vCPUs (AMD EPYC).", "a core hole of a slab in VASP, in PBEsol and then r²SCAN and then HSE06, 9 runs (162 atoms): 2,561 to 3,153 s each on 16 vCPUs (AMD EPYC, Intel Xeon)."]}